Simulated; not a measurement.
{"formula": "EuY2Se4", "space_group": "Pnma", "property": "orbital make-up of the electronic states", "method": {"name": "r²SCAN+rVV10, with Löwdin's projections of the states", "program": "our DFT code", "known_error": "In our tests on 61 crystals, our DFT code and VASP agreed within 0.05 eV on a centre and 1 point on a share nine times in ten, but another choice of orbitals often changes a share by 10 to 60% of itself, and typically moves a centre by 0.1 eV, or by 0.3 for an early metal's d and 0.7 for a metal's p."}, "notes": ["Our DFT code projects the states on free atoms' orbitals, made orthogonal by Löwdin's method, and our own script averages over energy, so counts and shares are approximate.", "A shell's centre is the mean energy of the middle 80% of its filled states, over all its element's atoms, and its marks are the means around their 10% and 90% points. Its count includes its share of the bonds, so a formally empty shell has one too.", "The shares of the highest filled and the lowest empty state are means over any states that are degenerate with them. Those within 0.3 eV can differ, since a flatter band nearby can outweigh that state.", "The rest of the states lies in shells that aren't named, such as most elements' outer s, or in no orbital, as between the atoms. Most metals' empty p shells aren't projected on, so their neighbours' counts and shares take in part of that weight.", "The d shells of Eu and Y are wide enough to take in part of the neighbours' states, so their weight in the filled states can be too high.", "These states are calculated without spin–orbit coupling, which would split Eu 4f and Se 4p.", "The remaining notes are on the crystal's structure and ground state.", "r²SCAN can make the volume of a compound of divalent Eu 5% too small.", "r²SCAN puts europium's filled 4f states too high, so the real gap may be much wider than r²SCAN's.", "r²SCAN+rVV10 can choose the wrong magnetic order, or give one to a crystal that really has none."], "caution": "The crystal's structure or ground state is in some doubt; see the notes after the results.", "structure": {"cell": {"a": 12.409, "b": 4.105, "c": 14.817}, "sites": [["Eu", "4c", 0.2419, 0.25, 0.1645], ["Y", "4c", 0.0656, 0.25, 0.3893], ["Y", "4c", 0.0832, 0.25, 0.9021], ["Se", "4c", 0.091, 0.25, 0.5793], ["Se", "4c", 0.2933, 0.25, 0.8223], ["Se", "4c", 0.3668, 0.25, 0.5312], ["Se", "4c", 0.475, 0.25, 0.2845]], "relaxed_in": "r²SCAN+rVV10", "starting_structure": "a calculated one from the Materials Project"}, "values": {"filled_shells": {"Eu 5d": {"electrons_per_atom": 1.3, "centre_eV": null, "lower_mark_eV": null, "upper_mark_eV": -2.5}, "Eu 4f": {"electrons_per_atom": 6.9, "centre_eV": -0.06, "lower_mark_eV": -0.1, "upper_mark_eV": 0.0}, "Y 4d": {"electrons_per_atom": 1.8, "centre_eV": null, "lower_mark_eV": null, "upper_mark_eV": -2.5}, "Se 4p": {"electrons_per_atom": 4.7, "centre_eV": -3.48, "lower_mark_eV": -4.8, "upper_mark_eV": -2.2}}, "shares_within_0.3_eV_of_the_valence_band_top_percent": {"Eu 4f": 98, "Y 4d": 1, "Se 4p": 1}, "shares_within_0.3_eV_of_the_conduction_band_bottom_percent": {"Y 4d": 51, "Eu 5d": 25, "Eu 4f": 12, "Se 4p": 7, "the rest": 6}, "shares_of_the_highest_filled_state_percent": {"Eu 4f": 98, "Se 4p": 1}, "shares_of_the_lowest_empty_state_percent": {"Y 4d": 44, "Eu 4f": 23, "Eu 5d": 23, "Se 4p": 4, "the rest": 6}}, "ground_state": {"method": "r²SCAN+rVV10", "program": "our DFT code", "energy_above_hull_meV_per_atom": 0, "magnetic_order": "antiferromagnetic", "kind_of_order_is_decided_in_this_method": false}, "notes_on_the_results": {"notes": ["Part of Eu 5d lies far down, among the s bands, which pull its lower mark down to −13.5 eV, and can pull its centre too, which comes out at −5.18 eV, so neither is given as a value.", "Part of Y 4d lies far down, among the s bands, which pull its lower mark down to −12.1 eV, and can pull its centre too, which comes out at −4.44 eV, so neither is given as a value.", "Energies are from the valence-band top, and states are counted down to −12 eV, or −17 for Eu 5d, Y 4d and Se 4p. A shell may have gaps between its marks, so its centre is a mean and needn't be a level. Weight in a distant band can pull a mark far out, and the centre too.", "The remaining notes are on the crystal's structure and ground state.", "Learned potentials relaxed some other structures of this formula and put them higher, and DFT didn't calculate them, so one may still be lower.", "The magnetic order is undecided, since the lowest states are too close to rank with confidence."]}, "run_times": {"this_property": ["Our DFT code, r²SCAN+rVV10 single point with density of states (28 atoms, 63 k-points, 280-point k-mesh for the density of states, spin-polarised): 13 min on 16 vCPUs (AMD EPYC)."]}}